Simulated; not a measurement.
{"formula": "La7Ru2Ga2", "space_group": "Imm2", "property": "electric field gradients and quadrupole couplings", "method": {"name": "r²SCAN", "program": "dft", "known_error": "In our tests on 74 crystals, 83 quadrupole couplings of various elements lay typically 10% from the measured ones, and within 25% four times in five, though small ones can be far off."}, "notes": ["The gradients are for atoms at rest. Vzz is the tensor's principal value of largest size. A coupling is the size of eQVzz/h, for the isotope's tabulated quadrupole moment Q (Stone, IAEA, INDC(NDS)-0833, 2021). A site's number counts its element's sites in the structure's order."], "caution": "Some of these results are doubtful; see the notes after them.", "values": {"sites": {"La1": {"Vzz_1e21_V_per_m2": 4.91, "asymmetry": 0.93, "isotope": "139La", "quadrupole_coupling_size_MHz": 24.5, "highest_NQR_line_MHz": 4.76}, "La2": {"Vzz_1e21_V_per_m2": 11.0, "asymmetry": 0.78, "isotope": "139La", "quadrupole_coupling_size_MHz": 55.0, "highest_NQR_line_MHz": 11.0}, "La3": {"Vzz_1e21_V_per_m2": 13.6, "asymmetry": 0.19, "isotope": "139La", "quadrupole_coupling_size_MHz": 67.6, "highest_NQR_line_MHz": 14.4}, "La4": {"Vzz_1e21_V_per_m2": 5.82, "asymmetry": 0.01, "isotope": "139La", "quadrupole_coupling_size_MHz": 29.0, "highest_NQR_line_MHz": 6.21}, "Ru1": {"Vzz_1e21_V_per_m2": 3.59, "asymmetry": 0.35, "isotope": "101Ru", "quadrupole_coupling_size_MHz": 39.9, "highest_NQR_line_MHz": 11.7}, "Ru2": {"Vzz_1e21_V_per_m2": 12.1, "asymmetry": 0.34, "isotope": "101Ru", "quadrupole_coupling_size_MHz": 134, "highest_NQR_line_MHz": 39.4}, "Ga": {"Vzz_1e21_V_per_m2": -1.94, "asymmetry": 0.6, "Vzz_axis": "at 63° to its shortest bond (to La)", "isotope": "69Ga", "quadrupole_coupling_size_MHz": 8.02, "highest_NQR_line_MHz": 4.24}}}, "structure": {"cell": {"a": 4.577, "b": 14.702, "c": 9.44}, "sites": [["La", "2a", 0, 0, 0], ["La", "4d", 0, 0.1031, 0.4039], ["La", "4d", 0, 0.3219, 0.647], ["La", "4d", 0, 0.3772, 0.2217], ["Ru", "2a", 0, 0, 0.6752], ["Ru", "2b", 0, 0.5, 0.6986], ["Ga", "4d", 0, 0.2342, 0.9475]], "relaxed_in": "r²SCAN", "starting_structure": "a calculated one from the Alexandria database"}, "ground_state": {"method": "r²SCAN", "program": "dft", "energy_above_hull_meV_per_atom": 65, "magnetic_order": "none"}, "notes_on_the_results": {"notes": ["By Löwdin's projections, Ga's p orbital along the axis of Vzz holds 0.85 electrons, and the two across it 0.80 each on average. These counts move charge from anions to cations, so they compare only between sites with like neighbours, and to about 0.03 electron. In our tests an imbalance of under 0.2 electron followed the gradient poorly.", "At La1, La2, La3, La4, Ru1 and Ru2, a coarser mesh of k-points may change the gradient by up to a quarter, or by 0.04 × 10²¹ V/m² where it is small.", "Where the asymmetry is near 1, Vzz's sign and axis say little."]}, "run_times": {"this_property": ["r²SCAN single point with electric field gradients (11 atoms, 675 k-points): 38 s on 16 vCPUs (AMD EPYC).", "r²SCAN single point with electric field gradients (11 atoms, 288 k-points): 57 s on 4 vCPUs (AMD EPYC).", "r²SCAN single point (11 atoms, 288 k-points): 87 s on 4 vCPUs (AMD EPYC).", "Together these used 20 vCPU-minutes."]}}